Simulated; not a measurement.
{"series": "on several surfaces: first ZrCp(NMe₂)₃ binds at X–H and loses NMe₂ as HNMe₂; then the grafted group loses NMe₂ as HNMe₂ to another X–H; and in this step the grafted group loses NMe₂ as HNMe₂ to another X–H", "what_changes": "the surface", "about": "These values are gathered from the members' own records, and the series may have further members that aren't given here. A pair of members is compared in the methods that have both. The methods disagree on it if two put it in opposite orders, each by more than any stated margin, and it's otherwise too close to tell if one is within that margin. Signs are counted likewise. A percentage is null where the mean size is within the margin. Agreement between methods doesn't show that they're right.", "quantities": [{"quantity": "the barrier from the lowest earlier minimum on the surface to the saddle, in eV", "methods_and_checks": ["Plane-wave PAW DFT on slabs in VASP 6.6.1, with no zero-point terms. A learned potential proposed the structures, r²SCAN+rVV10 converged them, and any other method is a single point on those. This sort of step missed our check against measurements. Against 4 measured apparent activation energies, of silanes with silica's OH and of water with Al–CH₃, with zero-point terms added, r²SCAN+rVV10 was off by 0.27 eV on average (31% of their mean size), and too low in 2. On the same structures the error was 0.26 eV (30%) in HSE06-D3(BJ), 0.28 eV (33%) in rev-vdW-DF2, 0.48 eV (56%) in RPBE. Of 5 differences over 0.3 eV between those cases, r²SCAN+rVV10 had the right sign in 3, and was off by 0.45 eV (55%) on average. One reference was measured in supercritical CO₂, and one is our slope through two measured rates. No barrier of a metal precursor, or on a nitride, was checked. As a rough test of energies, one molecule's ligand exchanges in r²SCAN+rVV10 released this share of a whole cycle's measured heat, which includes the film's condensation: 72% for Al₂O₃. These checks, and any counts of repeated searches, are from calculations in our DFT code, another code. On our DFT code's structures for 81 cases, VASP's barriers and energies differed from that code's by a mean 0.016 eV in r²SCAN+rVV10 (1.4% of their mean size), by 0.009 eV or less in HSE06-D3(BJ) and RPBE (under 1%), and by 0.031 eV in rev-vdW-DF2 (3%). In the 38 quickest of 64 cases that were repeated whole, r²SCAN+rVV10's values differed by a median 0.013 eV (1%). But three of those searches ended with another path or site, and had values up to fourfold, or 1.5 eV, apart. RPBE has no dispersion term, so can put a state that dispersion binds, as it does a large adsorbed molecule, far too high. The methods' agreement is therefore also counted without it."], "members": [{"member": "hydroxylated monoclinic HfO₂(001), with 7.6 bridging OH per nm²", "note": "Its own record lists a doubt. Its largest rise ends at a product far above its lowest.", "r²SCAN+rVV10": 0.9, "HSE06-D3(BJ)": 0.95, "rev-vdW-DF2": 0.76, "RPBE": 0.51}, {"member": "hydroxylated α-Al₂O₃(0001), with 15.3 bridging OH per nm²", "note": "Its own record lists a doubt. A ligand on its prepared surface had taken a further hydrogen. Its saddle is very loose, or another motion's.", "r²SCAN+rVV10": 0.81, "HSE06-D3(BJ)": 0.72, "rev-vdW-DF2": 0.76, "RPBE": 0.34}], "agreement": {"margin": 0.03, "all methods but RPBE": {"on_each_member's_sign": {"agree": 2, "disagree": 0}, "on_each_pair's_order": {"agree": 0, "disagree": 0, "too_close_to_tell": 1}}, "all methods": {"on_each_member's_sign": {"agree": 2, "disagree": 0}, "on_each_pair's_order": {"agree": 0, "disagree": 0, "too_close_to_tell": 1}}, "HSE06-D3(BJ) against r²SCAN+rVV10": {"on_each_member's_sign": {"agree": 2, "disagree": 0}, "on_each_pair's_order": {"agree": 1, "disagree": 0}, "mean_difference": -0.02, "mean_absolute_difference_as_percent_of_the_mean_size": 8.2, "mean_absolute_difference_in_changes_between_members_as_percent_of_their_mean_size": 155.6}, "rev-vdW-DF2 against r²SCAN+rVV10": {"on_each_member's_sign": {"agree": 2, "disagree": 0}, "on_each_pair's_order": {"agree": 0, "disagree": 0, "too_close_to_tell": 1}, "mean_difference": -0.095, "mean_absolute_difference_as_percent_of_the_mean_size": 11.1, "mean_absolute_difference_in_changes_between_members_as_percent_of_their_mean_size": 100.0}, "RPBE against r²SCAN+rVV10": {"on_each_member's_sign": {"agree": 2, "disagree": 0}, "on_each_pair's_order": {"agree": 1, "disagree": 0}, "mean_difference": -0.43, "mean_absolute_difference_as_percent_of_the_mean_size": 50.3, "mean_absolute_difference_in_changes_between_members_as_percent_of_their_mean_size": 88.9}}}, {"quantity": "the largest rise on the whole way from the reactants to the products, any desorption included, in eV", "methods_and_checks": ["Plane-wave PAW DFT on slabs in VASP 6.6.1, with no zero-point terms. A learned potential proposed the structures, r²SCAN+rVV10 converged them, and any other method is a single point on those. This sort of step missed our check against measurements. Against 4 measured apparent activation energies, of silanes with silica's OH and of water with Al–CH₃, with zero-point terms added, r²SCAN+rVV10 was off by 0.27 eV on average (31% of their mean size), and too low in 2. On the same structures the error was 0.26 eV (30%) in HSE06-D3(BJ), 0.28 eV (33%) in rev-vdW-DF2, 0.48 eV (56%) in RPBE. Of 5 differences over 0.3 eV between those cases, r²SCAN+rVV10 had the right sign in 3, and was off by 0.45 eV (55%) on average. One reference was measured in supercritical CO₂, and one is our slope through two measured rates. No barrier of a metal precursor, or on a nitride, was checked. As a rough test of energies, one molecule's ligand exchanges in r²SCAN+rVV10 released this share of a whole cycle's measured heat, which includes the film's condensation: 72% for Al₂O₃. These checks, and any counts of repeated searches, are from calculations in our DFT code, another code. On our DFT code's structures for 81 cases, VASP's barriers and energies differed from that code's by a mean 0.016 eV in r²SCAN+rVV10 (1.4% of their mean size), by 0.009 eV or less in HSE06-D3(BJ) and RPBE (under 1%), and by 0.031 eV in rev-vdW-DF2 (3%). In the 38 quickest of 64 cases that were repeated whole, r²SCAN+rVV10's values differed by a median 0.013 eV (1%). But three of those searches ended with another path or site, and had values up to fourfold, or 1.5 eV, apart. RPBE has no dispersion term, so can put a state that dispersion binds, as it does a large adsorbed molecule, far too high. The methods' agreement is therefore also counted without it."], "members": [{"member": "hydroxylated monoclinic HfO₂(001), with 7.6 bridging OH per nm²", "note": "Its own record lists a doubt. Its largest rise ends at a product far above its lowest.", "r²SCAN+rVV10": 1.9, "HSE06-D3(BJ)": 1.85, "rev-vdW-DF2": 1.66, "RPBE": 0.51}, {"member": "hydroxylated α-Al₂O₃(0001), with 15.3 bridging OH per nm²", "note": "Its own record lists a doubt. A ligand on its prepared surface had taken a further hydrogen.", "r²SCAN+rVV10": 1.17, "HSE06-D3(BJ)": 1.08, "rev-vdW-DF2": 1.05, "RPBE": 0.34}], "agreement": {"margin": 0.03, "all methods but RPBE": {"on_each_member's_sign": {"agree": 2, "disagree": 0}, "on_each_pair's_order": {"agree": 1, "disagree": 0}}, "all methods": {"on_each_member's_sign": {"agree": 2, "disagree": 0}, "on_each_pair's_order": {"agree": 1, "disagree": 0}}, "HSE06-D3(BJ) against r²SCAN+rVV10": {"on_each_member's_sign": {"agree": 2, "disagree": 0}, "on_each_pair's_order": {"agree": 1, "disagree": 0}, "mean_difference": -0.07, "mean_absolute_difference_as_percent_of_the_mean_size": 4.6, "mean_absolute_difference_in_changes_between_members_as_percent_of_their_mean_size": 5.5}, "rev-vdW-DF2 against r²SCAN+rVV10": {"on_each_member's_sign": {"agree": 2, "disagree": 0}, "on_each_pair's_order": {"agree": 1, "disagree": 0}, "mean_difference": -0.18, "mean_absolute_difference_as_percent_of_the_mean_size": 11.7, "mean_absolute_difference_in_changes_between_members_as_percent_of_their_mean_size": 16.4}, "RPBE against r²SCAN+rVV10": {"on_each_member's_sign": {"agree": 2, "disagree": 0}, "on_each_pair's_order": {"agree": 1, "disagree": 0}, "mean_difference": -1.11, "mean_absolute_difference_as_percent_of_the_mean_size": 72.3, "mean_absolute_difference_in_changes_between_members_as_percent_of_their_mean_size": 76.7}}}, {"quantity": "the reaction energy, in eV", "methods_and_checks": ["Plane-wave PAW DFT on slabs in VASP 6.6.1, with no zero-point terms. A learned potential proposed the structures, r²SCAN+rVV10 converged them, and any other method is a single point on those. This sort of step missed our check against measurements. Against 4 measured apparent activation energies, of silanes with silica's OH and of water with Al–CH₃, with zero-point terms added, r²SCAN+rVV10 was off by 0.27 eV on average (31% of their mean size), and too low in 2. On the same structures the error was 0.26 eV (30%) in HSE06-D3(BJ), 0.28 eV (33%) in rev-vdW-DF2, 0.48 eV (56%) in RPBE. Of 5 differences over 0.3 eV between those cases, r²SCAN+rVV10 had the right sign in 3, and was off by 0.45 eV (55%) on average. One reference was measured in supercritical CO₂, and one is our slope through two measured rates. No barrier of a metal precursor, or on a nitride, was checked. As a rough test of energies, one molecule's ligand exchanges in r²SCAN+rVV10 released this share of a whole cycle's measured heat, which includes the film's condensation: 72% for Al₂O₃. These checks, and any counts of repeated searches, are from calculations in our DFT code, another code. On our DFT code's structures for 81 cases, VASP's barriers and energies differed from that code's by a mean 0.016 eV in r²SCAN+rVV10 (1.4% of their mean size), by 0.009 eV or less in HSE06-D3(BJ) and RPBE (under 1%), and by 0.031 eV in rev-vdW-DF2 (3%). In the 38 quickest of 64 cases that were repeated whole, r²SCAN+rVV10's values differed by a median 0.013 eV (1%). But three of those searches ended with another path or site, and had values up to fourfold, or 1.5 eV, apart. RPBE has no dispersion term, so can put a state that dispersion binds, as it does a large adsorbed molecule, far too high. The methods' agreement is therefore also counted without it."], "members": [{"member": "hydroxylated monoclinic HfO₂(001), with 7.6 bridging OH per nm²", "note": "Its own record lists a doubt. Its largest rise ends at a product far above its lowest.", "r²SCAN+rVV10": 0.71, "HSE06-D3(BJ)": 0.62, "rev-vdW-DF2": 0.44, "RPBE": -1.08}, {"member": "hydroxylated α-Al₂O₃(0001), with 15.3 bridging OH per nm²", "note": "Its own record lists a doubt. A ligand on its prepared surface had taken a further hydrogen.", "r²SCAN+rVV10": 1.17, "HSE06-D3(BJ)": 1.08, "rev-vdW-DF2": 1.05, "RPBE": -0.1}], "agreement": {"margin": 0.03, "all methods but RPBE": {"on_each_member's_sign": {"agree": 2, "disagree": 0}, "on_each_pair's_order": {"agree": 1, "disagree": 0}}, "all methods": {"on_each_member's_sign": {"agree": 0, "disagree": 2}, "on_each_pair's_order": {"agree": 1, "disagree": 0}}, "HSE06-D3(BJ) against r²SCAN+rVV10": {"on_each_member's_sign": {"agree": 2, "disagree": 0}, "on_each_pair's_order": {"agree": 1, "disagree": 0}, "mean_difference": -0.09, "mean_absolute_difference_as_percent_of_the_mean_size": 9.6, "mean_absolute_difference_in_changes_between_members_as_percent_of_their_mean_size": 0.0}, "rev-vdW-DF2 against r²SCAN+rVV10": {"on_each_member's_sign": {"agree": 2, "disagree": 0}, "on_each_pair's_order": {"agree": 1, "disagree": 0}, "mean_difference": -0.195, "mean_absolute_difference_as_percent_of_the_mean_size": 20.7, "mean_absolute_difference_in_changes_between_members_as_percent_of_their_mean_size": 32.6}, "RPBE against r²SCAN+rVV10": {"on_each_member's_sign": {"agree": 0, "disagree": 2}, "on_each_pair's_order": {"agree": 1, "disagree": 0}, "mean_difference": -1.53, "mean_absolute_difference_as_percent_of_the_mean_size": 162.8, "mean_absolute_difference_in_changes_between_members_as_percent_of_their_mean_size": 113.0}}}]}